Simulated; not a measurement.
{"series": "On GaF₃(01-12) at its sixfold site, one Ga atom takes one OCH₃ after another", "what_changes": "their number", "about": "These values are gathered from the members' own records, and the series may have further members that aren't given here. A pair of members is compared in the methods that have both. The methods disagree on it if two put it in opposite orders, each by more than any stated margin, and it's otherwise too close to tell if one is within that margin. Signs are counted likewise. A percentage is null where the mean size is within the margin. Agreement between methods doesn't show that they're right.", "quantities": [{"quantity": "the energy to take up the last ligand from its acid, in eV", "methods_and_checks": ["A model of a step in thermal atomic layer etching. Materials and reagents are varied systematically, so this pair needn't be a known or workable etch. Each value is the energy of its equation's right side less the left, so a large positive one is a very unfavourable step. What isn't in square brackets is a gas. Each gas is the one written molecule, though some would condense or form dimers, as those of Al and Ga do strongly. Plane-wave PAW DFT, with no zero-point terms. Learned potentials proposed the structures, r²SCAN+rVV10 converged them, and any other method is a single point on those. RPBE has no dispersion term, so can put a state that dispersion binds, as it does a large adsorbed molecule, far too high. This sort missed our check against the temperatures at which chlorosilanes and TiCl₄ begin to etch fluoride powders, which tests only an order. Over 17 cases, the energy of an atom's whole removal from one flat face in r²SCAN+rVV10 put 28 of 38 like pairs (74%) in the measured order, where the mark was 75% and chance gives 50%. Those cases rest on seven slabs, and no other ligand or sort of surface was tested. With two or more ligands on the atom, one search alone can miss a far lower form. "], "members": [{"member": "1", "note": "[surface] + CH₃OH → [Ga with 1 OCH₃] + HF. By a learned potential, the surface with 1 OCH₃ on its Ga atom and 1 F fewer is metastable by about 0.9 eV.", "r²SCAN+rVV10": -0.22, "HSE06-D3(BJ)": -0.24, "rev-vdW-DF2": -0.27, "RPBE": 0.07, "ωB97M-V": -0.28}, {"member": "2", "note": "[Ga with 1 OCH₃] + CH₃OH → [Ga with 2 OCH₃] + HF. By a learned potential, the surface with 1 OCH₃ on its Ga atom and 1 F fewer is metastable by about 0.9 eV.", "r²SCAN+rVV10": -0.03, "HSE06-D3(BJ)": -0.03, "rev-vdW-DF2": -0.06, "RPBE": 0.37, "ωB97M-V": -0.09}, {"member": "3", "note": "[Ga with 2 OCH₃] + CH₃OH → [Ga with 3 OCH₃] + HF. By a learned potential, the surface with 3 OCH₃ on its Ga atom and 3 F fewer is metastable by about 0.5 eV.", "r²SCAN+rVV10": 0.36, "HSE06-D3(BJ)": 0.42, "rev-vdW-DF2": 0.34, "RPBE": 0.83, "ωB97M-V": 0.32}], "agreement": {"margin": 0.03, "all methods but RPBE": {"on_each_member's_sign": {"agree": 2, "disagree": 0, "too_close_to_tell": 1}, "on_each_pair's_order": {"agree": 3, "disagree": 0}}, "all methods": {"on_each_member's_sign": {"agree": 1, "disagree": 2}, "on_each_pair's_order": {"agree": 3, "disagree": 0}}, "HSE06-D3(BJ) against r²SCAN+rVV10": {"on_each_member's_sign": {"agree": 2, "disagree": 0, "too_close_to_tell": 1}, "on_each_pair's_order": {"agree": 3, "disagree": 0}, "mean_difference": 0.0133, "mean_absolute_difference_as_percent_of_the_mean_size": 13.1, "mean_absolute_difference_in_changes_between_members_as_percent_of_their_mean_size": 13.8}, "rev-vdW-DF2 against r²SCAN+rVV10": {"on_each_member's_sign": {"agree": 2, "disagree": 0, "too_close_to_tell": 1}, "on_each_pair's_order": {"agree": 3, "disagree": 0}, "mean_difference": -0.0333, "mean_absolute_difference_as_percent_of_the_mean_size": 16.4, "mean_absolute_difference_in_changes_between_members_as_percent_of_their_mean_size": 5.2}, "ωB97M-V against r²SCAN+rVV10": {"on_each_member's_sign": {"agree": 2, "disagree": 0, "too_close_to_tell": 1}, "on_each_pair's_order": {"agree": 3, "disagree": 0}, "mean_difference": -0.0533, "mean_absolute_difference_as_percent_of_the_mean_size": 26.2, "mean_absolute_difference_in_changes_between_members_as_percent_of_their_mean_size": 3.4}, "RPBE against r²SCAN+rVV10": {"on_each_member's_sign": {"agree": 1, "disagree": 1, "too_close_to_tell": 1}, "on_each_pair's_order": {"agree": 3, "disagree": 0}, "mean_difference": 0.387, "mean_absolute_difference_as_percent_of_the_mean_size": 190.2, "mean_absolute_difference_in_changes_between_members_as_percent_of_their_mean_size": 31.0}}}, {"quantity": "the energy for the atom to leave with its ligands, in eV", "methods_and_checks": ["A model of a step in thermal atomic layer etching. Materials and reagents are varied systematically, so this pair needn't be a known or workable etch. Each value is the energy of its equation's right side less the left, so a large positive one is a very unfavourable step. What isn't in square brackets is a gas. Each gas is the one written molecule, though some would condense or form dimers, as those of Al and Ga do strongly. Plane-wave PAW DFT, with no zero-point terms. Learned potentials proposed the structures, r²SCAN+rVV10 converged them, and any other method is a single point on those. RPBE has no dispersion term, so can put a state that dispersion binds, as it does a large adsorbed molecule, far too high. This sort missed our check against the temperatures at which chlorosilanes and TiCl₄ begin to etch fluoride powders, which tests only an order. Over 17 cases, the energy of an atom's whole removal from one flat face in r²SCAN+rVV10 put 28 of 38 like pairs (74%) in the measured order, where the mark was 75% and chance gives 50%. Those cases rest on seven slabs, and no other ligand or sort of surface was tested. With two or more ligands on the atom, one search alone can miss a far lower form. "], "members": [{"member": "1", "note": "[Ga with 1 OCH₃] → [vacancy] + GaF₂(OCH₃). By a learned potential, the surface with 1 OCH₃ on its Ga atom and 1 F fewer is metastable by about 0.9 eV. In r²SCAN+rVV10 the vacancy can heal by 1.0 eV.", "r²SCAN+rVV10": 5.1, "HSE06-D3(BJ)": 4.54, "rev-vdW-DF2": 4.07, "RPBE": 2.24, "ωB97M-V": 4.87}, {"member": "2", "note": "[Ga with 2 OCH₃] → [vacancy] + GaF(OCH₃)₂. In r²SCAN+rVV10 the vacancy can heal by 1.0 eV.", "r²SCAN+rVV10": 5.39, "HSE06-D3(BJ)": 4.83, "rev-vdW-DF2": 4.37, "RPBE": 2.19, "ωB97M-V": 5.22}, {"member": "3", "note": "[Ga with 3 OCH₃] → [vacancy] + Ga(OCH₃)₃. By a learned potential, the surface with 3 OCH₃ on its Ga atom and 3 F fewer is metastable by about 0.5 eV. In r²SCAN+rVV10 the vacancy can heal by 1.0 eV.", "r²SCAN+rVV10": 5.37, "HSE06-D3(BJ)": 4.74, "rev-vdW-DF2": 4.34, "RPBE": 1.77, "ωB97M-V": 5.23}], "agreement": {"margin": 0.03, "all methods but RPBE": {"on_each_member's_sign": {"agree": 3, "disagree": 0}, "on_each_pair's_order": {"agree": 2, "disagree": 0, "too_close_to_tell": 1}}, "all methods": {"on_each_member's_sign": {"agree": 3, "disagree": 0}, "on_each_pair's_order": {"agree": 0, "disagree": 2, "too_close_to_tell": 1}}, "HSE06-D3(BJ) against r²SCAN+rVV10": {"on_each_member's_sign": {"agree": 3, "disagree": 0}, "on_each_pair's_order": {"agree": 2, "disagree": 0, "too_close_to_tell": 1}, "mean_difference": -0.583, "mean_absolute_difference_as_percent_of_the_mean_size": 11.0, "mean_absolute_difference_in_changes_between_members_as_percent_of_their_mean_size": 24.1}, "rev-vdW-DF2 against r²SCAN+rVV10": {"on_each_member's_sign": {"agree": 3, "disagree": 0}, "on_each_pair's_order": {"agree": 2, "disagree": 0, "too_close_to_tell": 1}, "mean_difference": -1.03, "mean_absolute_difference_as_percent_of_the_mean_size": 19.4, "mean_absolute_difference_in_changes_between_members_as_percent_of_their_mean_size": 3.4}, "ωB97M-V against r²SCAN+rVV10": {"on_each_member's_sign": {"agree": 3, "disagree": 0}, "on_each_pair's_order": {"agree": 2, "disagree": 0, "too_close_to_tell": 1}, "mean_difference": -0.18, "mean_absolute_difference_as_percent_of_the_mean_size": 3.4, "mean_absolute_difference_in_changes_between_members_as_percent_of_their_mean_size": 31.0}, "RPBE against r²SCAN+rVV10": {"on_each_member's_sign": {"agree": 3, "disagree": 0}, "on_each_pair's_order": {"agree": 0, "disagree": 2, "too_close_to_tell": 1}, "mean_difference": -3.22, "mean_absolute_difference_as_percent_of_the_mean_size": 60.9, "mean_absolute_difference_in_changes_between_members_as_percent_of_their_mean_size": 255.2}}}, {"quantity": "the energy of the whole removal from this site, in eV", "methods_and_checks": ["A model of a step in thermal atomic layer etching. Materials and reagents are varied systematically, so this pair needn't be a known or workable etch. Each value is the energy of its equation's right side less the left, so a large positive one is a very unfavourable step. What isn't in square brackets is a gas. Each gas is the one written molecule, though some would condense or form dimers, as those of Al and Ga do strongly. Plane-wave PAW DFT, with no zero-point terms. Learned potentials proposed the structures, r²SCAN+rVV10 converged them, and any other method is a single point on those. RPBE has no dispersion term, so can put a state that dispersion binds, as it does a large adsorbed molecule, far too high. This sort missed our check against the temperatures at which chlorosilanes and TiCl₄ begin to etch fluoride powders, which tests only an order. Over 17 cases, the energy of an atom's whole removal from one flat face in r²SCAN+rVV10 put 28 of 38 like pairs (74%) in the measured order, where the mark was 75% and chance gives 50%. Those cases rest on seven slabs, and no other ligand or sort of surface was tested. With two or more ligands on the atom, one search alone can miss a far lower form. "], "members": [{"member": "1", "note": "[surface] + CH₃OH → [vacancy] + GaF₂(OCH₃) + HF. In r²SCAN+rVV10 the vacancy can heal by 1.0 eV.", "r²SCAN+rVV10": 4.87, "HSE06-D3(BJ)": 4.31, "rev-vdW-DF2": 3.8, "RPBE": 2.31, "ωB97M-V": 4.59}, {"member": "2", "note": "[surface] + 2 CH₃OH → [vacancy] + GaF(OCH₃)₂ + 2 HF. In r²SCAN+rVV10 the vacancy can heal by 1.0 eV.", "r²SCAN+rVV10": 5.14, "HSE06-D3(BJ)": 4.56, "rev-vdW-DF2": 4.04, "RPBE": 2.63, "ωB97M-V": 4.86}, {"member": "3", "note": "[surface] + 3 CH₃OH → [vacancy] + Ga(OCH₃)₃ + 3 HF. In r²SCAN+rVV10 the vacancy can heal by 1.0 eV.", "r²SCAN+rVV10": 5.48, "HSE06-D3(BJ)": 4.88, "rev-vdW-DF2": 4.36, "RPBE": 3.04, "ωB97M-V": 5.18}], "agreement": {"margin": 0.03, "all methods but RPBE": {"on_each_member's_sign": {"agree": 3, "disagree": 0}, "on_each_pair's_order": {"agree": 3, "disagree": 0}}, "all methods": {"on_each_member's_sign": {"agree": 3, "disagree": 0}, "on_each_pair's_order": {"agree": 3, "disagree": 0}}, "HSE06-D3(BJ) against r²SCAN+rVV10": {"on_each_member's_sign": {"agree": 3, "disagree": 0}, "on_each_pair's_order": {"agree": 3, "disagree": 0}, "mean_difference": -0.58, "mean_absolute_difference_as_percent_of_the_mean_size": 11.2, "mean_absolute_difference_in_changes_between_members_as_percent_of_their_mean_size": 6.6}, "rev-vdW-DF2 against r²SCAN+rVV10": {"on_each_member's_sign": {"agree": 3, "disagree": 0}, "on_each_pair's_order": {"agree": 3, "disagree": 0}, "mean_difference": -1.1, "mean_absolute_difference_as_percent_of_the_mean_size": 21.2, "mean_absolute_difference_in_changes_between_members_as_percent_of_their_mean_size": 8.2}, "ωB97M-V against r²SCAN+rVV10": {"on_each_member's_sign": {"agree": 3, "disagree": 0}, "on_each_pair's_order": {"agree": 3, "disagree": 0}, "mean_difference": -0.287, "mean_absolute_difference_as_percent_of_the_mean_size": 5.6, "mean_absolute_difference_in_changes_between_members_as_percent_of_their_mean_size": 3.3}, "RPBE against r²SCAN+rVV10": {"on_each_member's_sign": {"agree": 3, "disagree": 0}, "on_each_pair's_order": {"agree": 3, "disagree": 0}, "mean_difference": -2.5, "mean_absolute_difference_as_percent_of_the_mean_size": 48.5, "mean_absolute_difference_in_changes_between_members_as_percent_of_their_mean_size": 19.7}}}, {"quantity": "the energy of the whole removal from the bulk crystal, in eV", "methods_and_checks": ["A model of a step in thermal atomic layer etching. Materials and reagents are varied systematically, so this pair needn't be a known or workable etch. Each value is the energy of its equation's right side less the left, so a large positive one is a very unfavourable step. What isn't in square brackets is a gas. Each gas is the one written molecule, though some would condense or form dimers, as those of Al and Ga do strongly. Plane-wave PAW DFT, with no zero-point terms. Learned potentials proposed the structures, r²SCAN+rVV10 converged them, and any other method is a single point on those. RPBE has no dispersion term, so can put a state that dispersion binds, as it does a large adsorbed molecule, far too high. This sort missed our check against the temperatures at which chlorosilanes and TiCl₄ begin to etch fluoride powders, which tests only an order. Over 17 cases, the energy of an atom's whole removal from one flat face in r²SCAN+rVV10 put 28 of 38 like pairs (74%) in the measured order, where the mark was 75% and chance gives 50%. Those cases rest on seven slabs, and no other ligand or sort of surface was tested. With two or more ligands on the atom, one search alone can miss a far lower form. "], "members": [{"member": "1", "note": "[Ga's share of the crystal] + CH₃OH → GaF₂(OCH₃) + HF.", "r²SCAN+rVV10": 3.13, "HSE06-D3(BJ)": 2.73, "rev-vdW-DF2": 2.39, "RPBE": 1.39, "ωB97M-V": 2.96}, {"member": "2", "note": "[Ga's share of the crystal] + 2 CH₃OH → GaF(OCH₃)₂ + 2 HF.", "r²SCAN+rVV10": 3.4, "HSE06-D3(BJ)": 2.99, "rev-vdW-DF2": 2.63, "RPBE": 1.71, "ωB97M-V": 3.22}, {"member": "3", "note": "[Ga's share of the crystal] + 3 CH₃OH → Ga(OCH₃)₃ + 3 HF.", "r²SCAN+rVV10": 3.74, "HSE06-D3(BJ)": 3.31, "rev-vdW-DF2": 2.95, "RPBE": 2.12, "ωB97M-V": 3.55}], "agreement": {"margin": 0.03, "all methods but RPBE": {"on_each_member's_sign": {"agree": 3, "disagree": 0}, "on_each_pair's_order": {"agree": 3, "disagree": 0}}, "all methods": {"on_each_member's_sign": {"agree": 3, "disagree": 0}, "on_each_pair's_order": {"agree": 3, "disagree": 0}}, "HSE06-D3(BJ) against r²SCAN+rVV10": {"on_each_member's_sign": {"agree": 3, "disagree": 0}, "on_each_pair's_order": {"agree": 3, "disagree": 0}, "mean_difference": -0.413, "mean_absolute_difference_as_percent_of_the_mean_size": 12.1, "mean_absolute_difference_in_changes_between_members_as_percent_of_their_mean_size": 4.9}, "rev-vdW-DF2 against r²SCAN+rVV10": {"on_each_member's_sign": {"agree": 3, "disagree": 0}, "on_each_pair's_order": {"agree": 3, "disagree": 0}, "mean_difference": -0.767, "mean_absolute_difference_as_percent_of_the_mean_size": 22.4, "mean_absolute_difference_in_changes_between_members_as_percent_of_their_mean_size": 8.2}, "ωB97M-V against r²SCAN+rVV10": {"on_each_member's_sign": {"agree": 3, "disagree": 0}, "on_each_pair's_order": {"agree": 3, "disagree": 0}, "mean_difference": -0.18, "mean_absolute_difference_as_percent_of_the_mean_size": 5.3, "mean_absolute_difference_in_changes_between_members_as_percent_of_their_mean_size": 3.3}, "RPBE against r²SCAN+rVV10": {"on_each_member's_sign": {"agree": 3, "disagree": 0}, "on_each_pair's_order": {"agree": 3, "disagree": 0}, "mean_difference": -1.68, "mean_absolute_difference_as_percent_of_the_mean_size": 49.2, "mean_absolute_difference_in_changes_between_members_as_percent_of_their_mean_size": 19.7}}}, {"quantity": "the energy to take up the last ligand from another reagent, in eV", "methods_and_checks": ["A model of a step in thermal atomic layer etching. Materials and reagents are varied systematically, so this pair needn't be a known or workable etch. Each value is the energy of its equation's right side less the left, so a large positive one is a very unfavourable step. What isn't in square brackets is a gas. Each gas is the one written molecule, though some would condense or form dimers, as those of Al and Ga do strongly. Plane-wave PAW DFT, with no zero-point terms. Learned potentials proposed the structures, r²SCAN+rVV10 converged them, and any other method is a single point on those. RPBE has no dispersion term, so can put a state that dispersion binds, as it does a large adsorbed molecule, far too high. This sort missed our check against the temperatures at which chlorosilanes and TiCl₄ begin to etch fluoride powders, which tests only an order. Over 17 cases, the energy of an atom's whole removal from one flat face in r²SCAN+rVV10 put 28 of 38 like pairs (74%) in the measured order, where the mark was 75% and chance gives 50%. Those cases rest on seven slabs, and no other ligand or sort of surface was tested. With two or more ligands on the atom, one search alone can miss a far lower form. "], "members": [{"member": "1", "note": "[surface] + Si(CH₃)₃(OCH₃) → [Ga with 1 OCH₃] + SiF(CH₃)₃. By a learned potential, the surface with 1 OCH₃ on its Ga atom and 1 F fewer is metastable by about 0.9 eV.", "r²SCAN+rVV10": -0.77, "HSE06-D3(BJ)": -0.74, "rev-vdW-DF2": -0.78, "RPBE": -0.54, "ωB97M-V": -0.8}, {"member": "2", "note": "[Ga with 1 OCH₃] + Si(CH₃)₃(OCH₃) → [Ga with 2 OCH₃] + SiF(CH₃)₃. By a learned potential, the surface with 1 OCH₃ on its Ga atom and 1 F fewer is metastable by about 0.9 eV.", "r²SCAN+rVV10": -0.58, "HSE06-D3(BJ)": -0.54, "rev-vdW-DF2": -0.56, "RPBE": -0.25, "ωB97M-V": -0.6}, {"member": "3", "note": "[Ga with 2 OCH₃] + Si(CH₃)₃(OCH₃) → [Ga with 3 OCH₃] + SiF(CH₃)₃. By a learned potential, the surface with 3 OCH₃ on its Ga atom and 3 F fewer is metastable by about 0.5 eV.", "r²SCAN+rVV10": -0.19, "HSE06-D3(BJ)": -0.09, "rev-vdW-DF2": -0.16, "RPBE": 0.21, "ωB97M-V": -0.2}], "agreement": {"margin": 0.03, "all methods but RPBE": {"on_each_member's_sign": {"agree": 3, "disagree": 0}, "on_each_pair's_order": {"agree": 3, "disagree": 0}}, "all methods": {"on_each_member's_sign": {"agree": 2, "disagree": 1}, "on_each_pair's_order": {"agree": 3, "disagree": 0}}, "HSE06-D3(BJ) against r²SCAN+rVV10": {"on_each_member's_sign": {"agree": 3, "disagree": 0}, "on_each_pair's_order": {"agree": 3, "disagree": 0}, "mean_difference": 0.0567, "mean_absolute_difference_as_percent_of_the_mean_size": 11.0, "mean_absolute_difference_in_changes_between_members_as_percent_of_their_mean_size": 12.1}, "rev-vdW-DF2 against r²SCAN+rVV10": {"on_each_member's_sign": {"agree": 3, "disagree": 0}, "on_each_pair's_order": {"agree": 3, "disagree": 0}, "mean_difference": 0.0133, "mean_absolute_difference_as_percent_of_the_mean_size": 3.9, "mean_absolute_difference_in_changes_between_members_as_percent_of_their_mean_size": 6.9}, "ωB97M-V against r²SCAN+rVV10": {"on_each_member's_sign": {"agree": 3, "disagree": 0}, "on_each_pair's_order": {"agree": 3, "disagree": 0}, "mean_difference": -0.02, "mean_absolute_difference_as_percent_of_the_mean_size": 3.9, "mean_absolute_difference_in_changes_between_members_as_percent_of_their_mean_size": 3.4}, "RPBE against r²SCAN+rVV10": {"on_each_member's_sign": {"agree": 2, "disagree": 1}, "on_each_pair's_order": {"agree": 3, "disagree": 0}, "mean_difference": 0.32, "mean_absolute_difference_as_percent_of_the_mean_size": 62.3, "mean_absolute_difference_in_changes_between_members_as_percent_of_their_mean_size": 29.3}}}, {"quantity": "the energy of the whole removal from this site by that reagent, in eV", "methods_and_checks": ["A model of a step in thermal atomic layer etching. Materials and reagents are varied systematically, so this pair needn't be a known or workable etch. Each value is the energy of its equation's right side less the left, so a large positive one is a very unfavourable step. What isn't in square brackets is a gas. Each gas is the one written molecule, though some would condense or form dimers, as those of Al and Ga do strongly. Plane-wave PAW DFT, with no zero-point terms. Learned potentials proposed the structures, r²SCAN+rVV10 converged them, and any other method is a single point on those. RPBE has no dispersion term, so can put a state that dispersion binds, as it does a large adsorbed molecule, far too high. This sort missed our check against the temperatures at which chlorosilanes and TiCl₄ begin to etch fluoride powders, which tests only an order. Over 17 cases, the energy of an atom's whole removal from one flat face in r²SCAN+rVV10 put 28 of 38 like pairs (74%) in the measured order, where the mark was 75% and chance gives 50%. Those cases rest on seven slabs, and no other ligand or sort of surface was tested. With two or more ligands on the atom, one search alone can miss a far lower form. "], "members": [{"member": "1", "note": "[surface] + Si(CH₃)₃(OCH₃) → [vacancy] + GaF₂(OCH₃) + SiF(CH₃)₃. In r²SCAN+rVV10 the vacancy can heal by 1.0 eV.", "r²SCAN+rVV10": 4.32, "HSE06-D3(BJ)": 3.8, "rev-vdW-DF2": 3.3, "RPBE": 1.69, "ωB97M-V": 4.08}, {"member": "2", "note": "[surface] + 2 Si(CH₃)₃(OCH₃) → [vacancy] + GaF(OCH₃)₂ + 2 SiF(CH₃)₃. In r²SCAN+rVV10 the vacancy can heal by 1.0 eV.", "r²SCAN+rVV10": 4.04, "HSE06-D3(BJ)": 3.55, "rev-vdW-DF2": 3.03, "RPBE": 1.4, "ωB97M-V": 3.82}, {"member": "3", "note": "[surface] + 3 Si(CH₃)₃(OCH₃) → [vacancy] + Ga(OCH₃)₃ + 3 SiF(CH₃)₃. In r²SCAN+rVV10 the vacancy can heal by 1.0 eV.", "r²SCAN+rVV10": 3.84, "HSE06-D3(BJ)": 3.36, "rev-vdW-DF2": 2.85, "RPBE": 1.19, "ωB97M-V": 3.63}], "agreement": {"margin": 0.03, "all methods but RPBE": {"on_each_member's_sign": {"agree": 3, "disagree": 0}, "on_each_pair's_order": {"agree": 3, "disagree": 0}}, "all methods": {"on_each_member's_sign": {"agree": 3, "disagree": 0}, "on_each_pair's_order": {"agree": 3, "disagree": 0}}, "HSE06-D3(BJ) against r²SCAN+rVV10": {"on_each_member's_sign": {"agree": 3, "disagree": 0}, "on_each_pair's_order": {"agree": 3, "disagree": 0}, "mean_difference": -0.497, "mean_absolute_difference_as_percent_of_the_mean_size": 12.2, "mean_absolute_difference_in_changes_between_members_as_percent_of_their_mean_size": 8.3}, "rev-vdW-DF2 against r²SCAN+rVV10": {"on_each_member's_sign": {"agree": 3, "disagree": 0}, "on_each_pair's_order": {"agree": 3, "disagree": 0}, "mean_difference": -1.01, "mean_absolute_difference_as_percent_of_the_mean_size": 24.8, "mean_absolute_difference_in_changes_between_members_as_percent_of_their_mean_size": 6.3}, "ωB97M-V against r²SCAN+rVV10": {"on_each_member's_sign": {"agree": 3, "disagree": 0}, "on_each_pair's_order": {"agree": 3, "disagree": 0}, "mean_difference": -0.223, "mean_absolute_difference_as_percent_of_the_mean_size": 5.5, "mean_absolute_difference_in_changes_between_members_as_percent_of_their_mean_size": 6.3}, "RPBE against r²SCAN+rVV10": {"on_each_member's_sign": {"agree": 3, "disagree": 0}, "on_each_pair's_order": {"agree": 3, "disagree": 0}, "mean_difference": -2.64, "mean_absolute_difference_as_percent_of_the_mean_size": 64.9, "mean_absolute_difference_in_changes_between_members_as_percent_of_their_mean_size": 4.2}}}]}